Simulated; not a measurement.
{"material": "amorphous Ge₂₃Se₇₇", "family": "selector and phase-change alloys", "design": {"base": "Se", "second": "Ge", "second_percent": 23, "third": null, "third_percent": 0, "fourth": null, "fourth_percent": 0}, "nominal_atomic_percent": {"Ge": 23.0, "Se": 77.0}, "method": "One cell of this glass, which learned potentials quenched from the melt and DFT then relaxed. One cell's values scatter about the glass's. The melts were cooled under a load, which was chosen to bring six trial glasses near their measured densities. So fast a quench leaves more disorder than a real glass has, and the composition may really crystallise or unmix. VASP then calculated the cells in r²SCAN+rVV10 at one k-point, without spin. A cell counts as relaxed if no force is over 0.15 eV/Å. A learned potential proposes how the ions follow a strain or a field, and directions in which it slides are pinned. That can leave one cell's modulus a fifth too high. The moduli are Voigt's averages, an upper bound. Neighbours are counted within 0.4 Å of the sum of their covalent radii but not across four-membered rings, and their means are over the atoms. The mean bond length averages each kind of bond's median. The formation energy is from the elements' crystals and molecules, whose runs had their own cutoff and k-meshes, with no correction. The electrons' responses are plain r²SCAN's. The spectrum is of independent electrons on a finer mesh, with the empty bands raised by HSE06's shift. Tauc's line is fitted where α is 100,000 to 400,000 per cm. The index is at 1550 nm, from that spectrum alone. The index leaves out the defects' absorption, below the Tauc gap or under 0.25 eV in r²SCAN. A nearly gapless cell's index can be a fifth from the others'.", "check_against_measurements": {"summary": "Against measurements on chalcogenide films and glasses, this method's mean error, and its root-mean-square error in a change, were: density 3% low and 4% (32 cases, and 1 with no value); Young's modulus 14% low and 20% (32 cases); index 7% high and 11% (18 cases); dielectric constant κ 4% high and 24% (8 cases, and 2 with no value); Tauc gap 22% low and 29% (27 cases). Over amorphous materials of all sorts, they were 1% high and 2% for 50 bond lengths, and 1% high and 13% for 53 coordination numbers. Between like materials the Tauc gap did no better than predicting no change. There were too few cases to judge dielectric constant κ. No formation energy or thermal conductivity was compared.", "properties": {"density": {"bar": "met", "least_change_taken_as_resolved": "10%"}, "Young's modulus": {"bar": "missed, with an error in a change of 20%, against a bar of 13% and 44% for predicting no change", "least_change_taken_as_resolved": "22%"}, "refractive index": {"bar": "missed, with an error in a change of 11%, against a bar of 3.5% and 22% for predicting no change", "least_change_taken_as_resolved": "13%"}, "mean bond length": {"bar": "missed, with an error in a change of 2.7% among films, against a bar of 2% and 22% for predicting no change", "least_change_taken_as_resolved": "4%"}, "mean coordination number": {"bar": "missed, with an error in a change of 13% (15% among films), against a bar of 10% and 69% for predicting no change", "least_change_taken_as_resolved": "17%"}}, "failed": {"Tauc gap, between like materials": "an error in a change of 29%, against a bar of 9% and 24% for predicting no change"}}, "atoms_in_the_cell": {"Ge": 23, "Se": 77}, "density_g_per_cm3": 4.177, "youngs_modulus_gpa": 16.12, "mean_coordination": 2.46, "mean_bond_length_angstrom": 2.377, "formation_energy_ev_per_atom": -0.121, "static_dielectric_constant": 8.891, "refractive_index": 2.53, "tauc_gap_ev": 1.764, "bulk_modulus_gpa": 11.247, "shear_modulus_gpa": 6.391, "electronic_dielectric_constant": 6.373, "hse06_gap_between_levels_at_gamma_ev": 1.894, "failures": [], "structure_from_the_learned_potential": {"cubic_cell_side_angstrom": 14.528, "positions_angstrom": {"Ge": [[1.408, 1.47, 10.935], [12.784, 10.211, 8.616], [11.607, 13.489, 7.788], [8.562, 10.668, 2.238], [4.264, 11.085, 12.314], [14.293, 4.472, 10.142], [13.547, 1.628, 2.392], [11.475, 14.486, 4.95], [8.019, 4.195, 12.546], [10.358, 7.976, 7.667], [2.632, 11.977, 6.234], [12.007, 7.32, 10.903], [7.87, 8.729, 4.901], [7.037, 10.612, 13.355], [9.753, 6.396, 13.735], [6.009, 2.706, 6.384], [1.154, 12.133, 3.554], [8.726, 5.941, 2.893], [8.964, 13.651, 13.153], [5.034, 11.572, 8.758], [0.154, 6.85, 1.331], [14.386, 10.393, 0.89], [10.243, 2.809, 3.023]], "Se": [[9.746, 13.816, 9.334], [10.436, 10.098, 8.691], [9.459, 0.924, 4.205], [12.093, 11.821, 12.686], [10.724, 6.211, 9.23], [6.614, 10.695, 5.271], [13.679, 1.369, 11.657], [13.982, 10.482, 3.207], [6.851, 4.277, 10.498], [13.626, 9.342, 6.554], [14.32, 2.858, 4.354], [13.017, 14.013, 3.233], [10.918, 12.368, 5.826], [8.081, 7.657, 7.033], [4.829, 6.172, 6.527], [9.851, 9.461, 3.829], [8.364, 13.859, 0.914], [9.698, 5.628, 5.056], [0.248, 6.818, 3.746], [2.639, 2.216, 7.593], [2.019, 10.425, 12.668], [7.338, 11.097, 8.489], [7.57, 0.719, 12.06], [3.731, 5.675, 8.538], [11.268, 14.003, 12.668], [8.139, 3.508, 7.162], [4.111, 0.584, 4.246], [6.347, 11.212, 2.981], [13.42, 12.468, 8.951], [8.212, 9.256, 0.344], [4.316, 1.507, 13.359], [5.706, 9.238, 11.94], [8.168, 3.723, 2.278], [7.998, 2.575, 9.301], [4.878, 2.129, 8.405], [1.552, 13.297, 1.508], [0.847, 13.361, 5.552], [1.734, 0.455, 8.771], [1.929, 3.775, 10.942], [4.262, 12.754, 10.635], [11.903, 7.813, 5.861], [13.433, 4.861, 0.941], [2.197, 9.915, 0.437], [10.027, 12.475, 1.791], [5.312, 11.984, 14.256], [4.667, 0.611, 0.9], [1.845, 10.664, 8.065], [14.514, 5.475, 8.01], [13.254, 8.424, 0.245], [2.402, 0.182, 12.663], [13.667, 8.968, 10.42], [7.923, 13.355, 7.981], [11.523, 4.341, 4.347], [4.685, 4.27, 5.158], [2.564, 4.427, 0.367], [12.36, 1.033, 6.872], [6.784, 7.229, 3.362], [7.378, 6.163, 13.693], [7.332, 2.289, 13.806], [6.366, 0.909, 4.86], [0.459, 3.705, 14.1], [2.286, 6.779, 0.246], [10.377, 4.393, 12.602], [4.532, 13.125, 7.023], [13.547, 5.838, 11.947], [1.739, 6.896, 8.634], [11.56, 2.193, 1.162], [8.499, 11.717, 11.886], [0.695, 1.135, 0.805], [10.469, 6.775, 1.468], [10.529, 8.299, 12.511], [1.224, 4.677, 3.905], [3.763, 2.127, 2.573], [13.801, 12.402, 14.319], [3.099, 10.886, 4.186], [3.875, 9.526, 8.374], [12.833, 2.598, 9.849]]}}, "structure_relaxed_by_dft": {"cubic_cell_side_angstrom": 14.552, "positions_angstrom": {"Ge": [[1.348, 1.524, 10.892], [12.84, 10.265, 8.701], [11.638, 13.493, 7.795], [8.594, 10.643, 2.236], [4.251, 11.195, 12.339], [14.318, 4.543, 10.126], [13.566, 1.55, 2.367], [11.47, 14.464, 4.928], [8.082, 4.144, 12.583], [10.448, 8.032, 7.7], [2.649, 12.036, 6.245], [12.074, 7.369, 10.959], [7.927, 8.74, 4.931], [7.004, 10.631, 13.402], [9.802, 6.379, 13.759], [6.033, 2.682, 6.414], [1.148, 12.106, 3.549], [8.8, 5.952, 2.916], [8.91, 13.662, 13.195], [5.06, 11.615, 8.798], [0.142, 6.857, 1.345], [14.336, 10.415, 0.877], [10.29, 2.786, 3.032]], "Se": [[9.79, 13.795, 9.362], [10.494, 10.145, 8.752], [9.454, 0.892, 4.187], [12.065, 11.894, 12.581], [10.857, 6.252, 9.234], [6.687, 10.735, 5.271], [13.635, 1.434, 11.622], [13.999, 10.449, 3.222], [6.818, 4.079, 10.581], [13.753, 9.295, 6.717], [14.317, 2.764, 4.346], [13.002, 13.958, 3.209], [10.926, 12.347, 5.85], [8.175, 7.684, 7.075], [4.953, 6.131, 6.625], [9.907, 9.443, 3.828], [8.299, 13.799, 0.94], [9.773, 5.615, 5.062], [0.26, 6.724, 3.765], [2.634, 2.293, 7.554], [1.979, 10.643, 12.701], [7.357, 11.088, 8.487], [7.445, 0.674, 12.157], [3.749, 5.693, 8.574], [11.208, 14.063, 12.729], [8.172, 3.426, 7.219], [4.055, 0.617, 4.284], [6.378, 11.173, 2.969], [13.504, 12.529, 8.938], [8.164, 9.233, 0.339], [4.265, 1.567, 13.374], [5.648, 9.312, 11.94], [8.223, 3.732, 2.298], [7.995, 2.43, 9.336], [4.865, 2.132, 8.426], [1.456, 13.195, 1.427], [0.88, 13.434, 5.493], [1.663, 0.548, 8.703], [1.929, 3.818, 10.891], [4.247, 12.847, 10.635], [11.979, 7.89, 5.892], [13.514, 4.822, 0.937], [2.155, 9.991, 0.419], [10.037, 12.467, 1.758], [5.31, 12.054, 14.294], [4.548, 0.683, 0.904], [1.851, 10.782, 8.12], [14.53, 5.534, 7.982], [13.241, 8.412, 0.26], [2.381, 0.251, 12.625], [13.696, 9.081, 10.556], [7.976, 13.334, 7.971], [11.593, 4.285, 4.379], [4.72, 4.276, 5.202], [2.601, 4.553, 0.36], [12.353, 1.011, 6.845], [6.836, 7.206, 3.428], [7.431, 6.127, 13.729], [7.422, 2.271, 13.902], [6.344, 0.904, 4.847], [0.58, 3.736, 14.103], [2.241, 6.942, 0.21], [10.45, 4.396, 12.589], [4.598, 13.136, 7.014], [13.631, 5.882, 11.975], [1.765, 6.952, 8.522], [11.591, 2.168, 1.149], [8.47, 11.731, 11.922], [0.686, 1.056, 0.777], [10.506, 6.813, 1.464], [10.563, 8.31, 12.558], [1.214, 4.57, 3.861], [3.652, 2.167, 2.639], [13.758, 12.4, 14.267], [3.07, 10.847, 4.237], [3.859, 9.593, 8.419], [12.828, 2.689, 9.815]]}}, "run_times": ["melt and quench on a learned NEP in LAMMPS, and an anneal on PET-MAD-S 1.6, 6 runs (100 atoms): 791 to 1,201 s each on 4 vCPUs (AMD EPYC).", "r²SCAN+rVV10 relaxation in VASP, 6 runs (100 atoms): 435 to 1,938 s each on 16 vCPUs (AMD EPYC, Intel Xeon).", "r²SCAN response to a field in VASP, 4 runs (100 atoms): 1,221 to 2,270 s each on 16 vCPUs (AMD EPYC, Intel Xeon).", "r²SCAN+rVV10 force constants in VASP, 4 runs (100 atoms): 515 to 1,366 s each on 16 vCPUs (AMD EPYC, Intel Xeon).", "r²SCAN+rVV10 elastic constants in VASP, 6 runs (100 atoms): 712 to 1,521 s each on 16 vCPUs (AMD EPYC).", "HSE06 levels in VASP, 4 runs (100 atoms): 158 to 204 s each on 16 vCPUs (AMD EPYC, Intel Xeon).", "r²SCAN optical spectrum in VASP, 4 runs (100 atoms): 534 to 703 s each on 16 vCPUs (AMD EPYC)."]}